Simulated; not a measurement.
{"formula": "FeAs2O", "space_group": "Pmc2_1", "property": "relaxed structure and formation energy", "method": {"name": "r²SCAN+rVV10", "program": "dft", "known_error": "On layered crystals in our tests, it missed measured formation enthalpies by 0.08 eV per atom and volumes by 1.9% on average. Its competing phases and elements may have used any of our builds. Put on one zero, their energies agreed within 0.13 meV per atom in nine of ten, but about one magnetic run in fifty ended in another state."}, "notes": ["The hull is built from a list of measured and predicted phases of these elements, in the same method. Most of those were relaxed by a learned potential and then loosely by DFT, which in a few left the potential's cell as it was.", "In our tests the cohesive energies of 22 transition metals missed by 0.4 eV per atom on average, and a compound carries its elements' errors in proportion.", "A label such as As1 counts that element's sites, in the structure's order.", "Our list of phases has no other structure of this formula, so none was compared.", "Its gap is called direct or indirect in the zone of the magnetic cell, which is twice as large as the crystal's primitive cell and folds its bands.", "Without a U, the gap in r²SCAN+rVV10 of a compound with moments on an open d shell can be several times too narrow.", "r²SCAN+rVV10 can choose the wrong magnetic order, or give one to a crystal that really has none."], "caution": "Some of these results are doubtful; see the notes after them.", "values": {"formation_energy_eV_per_atom": -0.438, "energy_above_hull_meV_per_atom": 327, "cohesive_energy_eV_per_atom": 3.91, "band_gap_eV": 0.45, "gap_is_direct": true, "least_direct_gap_eV": 0.45, "density_g_per_cm3": 4.83, "volume_Å3_per_atom": 19.06, "magnetic_order": "antiferromagnetic", "kind_of_order_is_decided_in_this_method": true, "net_moment_μB_per_formula_unit": 0.0, "dimensions_of_bonding": 2, "is_polar": true, "nearest_neighbours_Å": {"As–O": 1.87, "Fe–O": 1.93, "As–As": 2.43}, "neighbours": {"Fe": "2 O at 1.93 Å (131° apart) and 2 As at 2.49 and 2.52 Å [FeO₂As₂, with angles of 99, 100, 110 and 131°; 2 more As at 3.19 Å]", "As1": "2 As at 2.43 Å and 2 Fe at 2.49 and 2.52 Å", "As2": "1 O at 1.87 Å and 2 As at 2.43 Å", "O": "1 As at 1.87 Å and 2 Fe at 1.93 Å"}, "shortest_distances_of_other_pairs_Å": {"Fe–Fe": 3.5}, "lowest_mixture_of_other_formulas": [{"formula": "Fe3O4", "space_group": "Fd-3m", "share_of_atoms": 0.438, "formation_energy_eV_per_atom": -1.677, "structure_is_from": "the Materials Project"}, {"formula": "As", "share_of_atoms": 0.375}, {"formula": "FeAs2", "space_group": "Pnnm", "share_of_atoms": 0.188, "formation_energy_eV_per_atom": -0.171, "structure_is_from": "the Materials Project"}], "energy_above_that_mixture_meV_per_atom": 327}, "structure": {"cell": {"a": 3.502, "b": 7.397, "c": 5.887}, "sites": [["Fe", "2a", 0, 0.1706, 0], ["As", "2a", 0, 0.1649, 0.4225], ["As", "2b", 0.5, 0.3431, 0.6026], ["O", "2b", 0.5, 0.2324, 0.8877]], "relaxed_in": "r²SCAN+rVV10", "before_relaxation": {"source": "a calculated one from the Open Quantum Materials Database", "space_group": "Pmc2_1", "cell": {"a": 3.57, "b": 7.301, "c": 6.064}, "sites": [["Fe", "2a", 0, 0.1781, 0], ["As", "2a", 0, 0.1715, 0.4245], ["As", "2b", 0.5, 0.3524, 0.6004], ["O", "2b", 0.5, 0.2397, 0.88]]}}, "notes_on_the_results": {"notes": ["DFT reaches this structure both by itself and after a learned potential has taken the relaxation's first steps. No distortion of lower symmetry was looked for, except any that an order of spins or orbitals brings, so the crystal may be unstable against one.", "In a separate calculation of its elastic constants at 0 K, a strain lowered the structure's energy, so it came out mechanically unstable. These values are for it undistorted.", "The strongest bonds, judged by their lengths, form layers, and the shortest contact between those is As–O at 3.39 Å.", "The formation energy is relative to ferromagnetic bcc Fe, grey As and O₂ molecules."]}, "run_times": {"relaxation_and_ground_state": ["The learned potential PET-OMat, first guess at the structure, which DFT may not use (8 atoms): 15 s on 4 vCPUs (AMD EPYC).", "r²SCAN+rVV10 single point, 16 runs: from 7 s (8 atoms, 90 k-points, light settings) to 35 s (8 atoms, 256 k-points, spin-polarised) on 4 vCPUs (AMD EPYC), summing to 5.5 min.", "r²SCAN+rVV10 single point, 4 runs (16 atoms, spin-polarised, light settings): from 9 s (45 k-points) to 12 s (48 k-points) on 16 vCPUs (AMD EPYC), summing to 44 s.", "r²SCAN+rVV10 relaxation, 8 runs (spin-polarised): from 12 s (8 atoms, 60 k-points, 6 steps) to 37 s (16 atoms, 72 k-points, 11 steps) on 16 vCPUs (AMD EPYC), summing to 3.2 min.", "r²SCAN+rVV10 single point with band energies, 2 runs (16 atoms, 120 k-points, spin-polarised): 16 s (bands at 4 k-points) and 44 s (bands at 96 k-points) on 16 vCPUs (AMD EPYC).", "Together these used 1.7 vCPU-hours."]}}